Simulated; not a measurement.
{"formula": "AuIn2", "space_group": "Fm-3m", "property": "the elastic constants, and the bulk, shear and Young's moduli", "method": {"name": "small strains, starting from the crystal as relaxed in revPBE+D3", "program": "our DFT code", "run_in": "revPBE+D3", "as_run": ["Our DFT code strained the relaxed crystal, in revPBE+D3."], "in_general": "The cell is strained slightly along each independent direction, its atoms are relaxed, and the elastic constants are read from the stresses, in the ground state's own method and magnetic order. The moduli are Hill's means for a dense polycrystal at 0 K. They say how a perfect crystal gives at first, and nothing of when it yields or breaks. Our DFT code, VASP or ABINIT gives the forces and stresses, and our own scripts fit the constants to them. Outside our DFT code they also relax the atoms, and they correct VASP's stress for its cutoff."}, "notes": ["Our DFT code strained the relaxed crystal, in revPBE+D3."], "values": {"bulk_modulus_in_GPa": 65, "shear_modulus_in_GPa": 20, "Young's_modulus_in_GPa": 55}, "structure": {"cell": {"a": 6.552}, "sites": [["Au", "4a", 0, 0, 0], ["In", "8c", 0.25, 0.25, 0.25]], "relaxed_in": "revPBE+D3", "starting_structure": "a measured one from the Crystallography Open Database"}, "notes_on_the_results": {"notes": ["Elastic constants in GPa (atoms relaxed under strains of about 2%): C₁₁ = 88.6, C₁₂ = 53.3, C₄₄ = 22.1.", "A polycrystal, by Hill's mean: bulk modulus 65.0 GPa, shear modulus 20.2 GPa, Young's modulus 54.9 GPa, Poisson's ratio 0.36."]}, "run_times": {"this_calculation": ["Our DFT code, revPBE+D3 relaxation in a fixed cell for the elastic constants, 2 runs (3 atoms, 16×16×16 k-mesh, 3 steps): 10 to 21 s each on 16 vCPUs (AMD EPYC)."]}}